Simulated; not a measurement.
{"film": "Ir", "face": "Ir(111)", "precursor": "IrH(CO)4", "co_reactants": ["O2", "CH3OH"], "about": "A calculated cycle of thermal atomic layer deposition (ALD), in growth on one face of the film itself, so it says nothing of nucleation on another material. Its values are calculated, and use a measurement only where they say so. The precursor and the process may never have been tried, and volatility wasn't calculated. * marks an adsorbed species, (g) a gas and (s) a solid. Formulas show which atoms are joined, and no multiple bonds.", "caveat": "In rev-vdW-DF2's tests of this slab with Cl, CO and an adatom, a finer k-mesh than the energies' moved an energy of adsorption by up to 0.02 eV (1.0%), a wider cell (where the site was the same) by 0.05 eV (2.3%), and more held layers by 0.06 eV (2.9%), where the percentages are of those energies' mean size.", "series": ["Thermal ALD on Ir(111) with O2 and then CH3OH, in which the metal's precursor changes", "Thermal ALD on Ir(111) from IrH(CO)4, in which the co-reactant changes", "Thermal ALD from IrH(CO)4 and O2 and then CH3OH, in which the film or its face changes"], "conditions": "IrH(CO)4 at 10 Pa for 2 s, then O2 at 100 Pa for 10 s, then CH3OH at 100 Pa for 10 s, each followed by 5 s in vacuum.", "method": {"slab": "The slab was cut from the crystal at rev-vdW-DF2's lattice (a = 3.859 Å), and is 11.1 Å thick, with its lowest 67% of atoms held.", "dft": "Plane-wave PAW DFT in our DFT code. Each adsorbed fragment and each step was calculated alone on a slab about 11 to 14 Å wide. Learned potentials proposed poses and paths, and rev-vdW-DF2 gave the structures and the adsorbates' harmonic vibrations. r²SCAN+rVV10, optB88-vdW and RPBE are single points on those. optB88-vdW is close kin to rev-vdW-DF2, so their agreement shows little. RPBE has no dispersion, and can leave a molecule unbound on those structures, which acts as a false barrier to its landing, so its kinetics means little for bulky precursors.", "network": "The steps were listed by rule: the loss of each ligand, the scissions of small fragments, chosen transfers of H and of ligands, and the ways to volatile products. A step outside that list may be faster. A metal complex or silane that any of our cycles doses is taken only in the pose in which it lands, even where a step makes it on the face. Some have a form that is lower by 0.2 to about 2 eV, so such a step can be far too slow. No step here joins C* to C2*, which can matter. ", "rates": "Harmonic transition-state theory, on the adsorbates' own modes less a saddle's lowest, with those under 50 cm⁻¹ raised to that, and ideal gases with their full entropy. There's no tunnelling, and equivalent paths count once. Diffusion and a molecule's landing in its adsorbed state are assumed to have no barrier. An atom joins or leaves a solid, with no barrier, as a bare adatom. On a flat face a lone one usually lies well above the solid, so the last ligand may leave more easily at a real step or island. A metal atom can also do so with one of the face's O, as at a kink, and in a further run with one halogen. Either can give etching, which may or may not be real. Where DFT's layers of a compound film's own elements, or of Al or Zn, gather into islands, atoms also pass straight between those and the solids, which can speed etching as well as growth, though a step's values are a lone adatom's. Other atoms first have to leave theirs.", "simulation": "Our own mean-field rate equations, with 15 sites a nm² and nothing fitted to measurements, ran from the clean face for up to 100 cycles. Residues can go on building up for thousands, so even a growth that isn't marked as still changing may later fall, or stop. By-products never return, one with a metal, Si or B but no C or H leaves no faster than its vapour pressure in that functional allows (where it isn't also a reactant, and the calculated solids and 100 Pa of O2 can make it up; RPBE's is often many powers of ten above the others', and can give false etching), and the face keeps its structure. In a cycle, residues stay on top and block the face, and a solid that their chemical potentials favour is only noted. The precursor was also run by itself, on the steps that all its cycles on this face share, and once more with its metal's carbides, nitrides, oxides and phosphides free to grow and one atomic layer of the film within reach. Any carbon of its own can also become graphite, with no barrier, in a third such run, and in no other. In those three its own O, and its N except on a nitride, are crowded as its other fragments are. No other solid has a surface of its own, so the model can miss the growth of an oxide that ends a real window. The cycles ended sooner only where they repeated exactly, or were very slow to integrate. Any others are marked as still changing if their deposit varied by over 5% plus 0.005 atoms a nm² in the last 30, unless they swing. A swing's mean can depend on the time steps. Bare foreign adatoms that are under 1e-20 a site name no solid, unless the face also holds islands of them, or bare carbon chains.", "crowding": "A fragment's binding weakens as in DFT's layers of it, or of one with the same two or more atoms other than H, and steeply beyond the densest, which a small cell can make too sharp for a large ligand. Any other, and NH3, is raised by the layer's spreading pressure times its van der Waals footprint, and if it's volatile by at most its binding. Any attraction in DFT's layers is left out, unless single atoms gather into islands. A gas with a calculated vapour pressure counts as volatile above 1e-4 Pa, a sharp switch that can itself start or stop the growth. Only this cycle's own layers lend their curves, so another cycle on this face may crowd the same fragment differently. A molecule that may lie on top of the layer takes almost no room, so one that evaporates slowly can pile up past a layer. A metal complex's saddle is raised as its reactants are, and any other by the mean of its two sides. There are no hydrogen bonds between unlike species, so NH3 and H2O are hindered too much. In 5678 of our rev-vdW-DF2 calculations of a fragment or a saddle in a layer of another, made after this rule was chosen, the mean rise was 0.52 eV, and 0.80 eV by this rule, whose mean error was 0.50 eV (77% of the rises' mean size). 40% of those layers were of O, CO, Cl or F, and 75% on pure metals. A full layer can jam, since a step's products need their whole size in it, which can give a false lack of growth. Growth can be very sensitive to those sizes: making one residue 7% smaller cut one cycle's a hundredfold, and giving fragments that differ only in H their own sizes, in place of one, moved some onsets by over 200 K, in several functionals alike. The model also assumes that H crowds only H, that bare metal atoms crowd only each other, that a co-reactant's own O, N, halogen, Si, B, Al or Zn species crowd only each other (but for O beside a halide or oxide precursor), and that all the rest crowd each other. In DFT's layers those groups do crowd each other. The assumption stands in for a real layer's defects and for reactions on top of it, so the groups' amounts can add up to more than a real face holds. One further run has a single group."}, "checks_against_measurements": ["This model missed our pass mark against published processes (70% of each outcome right, and temperatures within 50 K, better than guessing their median and 75% in order). So did an earlier version, whose cases guided its changes. It ran at its own doses, on flat faces, and is fitted to no case, but wasn't built blind to any. Growth counted, self-limited or not, at any temperature that the paper tried, unless one foreign solid stayed favoured. The figures are rev-vdW-DF2's. Its new cases are too few for a pass. Of 6 processes that grew the metal, it grew it in 3, but all of those are just old cases with one more dose. In 6 that grew an oxide or a nitride, it grew no metal, but nothing else either. For 7 precursors, its temperatures of decomposition were a mean 219 K from the published ones (42% of the absolute temperature; +162 K with its sign), or 120 K (23%; +40 K) if their carbon can become graphite, against 85 K for guessing their median. Many of the published ones are only upper bounds, and one is disputed. On the old cases, which are no test of the changes, it grew the metal in 19 of the 24 that did (RPBE in 4, and rev-vdW-DF2 in 2 if every adsorbate crowds every other), and wrongly in 3 of the 11 that didn't. It was off by 78 K (16%; +58 K) in 18 lowest reported temperatures of growth, against 47 K for guessing, and by 267 K (50%; +255 K) in 8 of decomposition, or 126 K (24%; +37 K) with graphite, against 86 K. Temperatures outside 50 to 650 °C count as those ends, and without graphite 9 of the 15 precursors didn't decompose below 650 °C. Most of the processes that grew the metal burn the ligands of Ru, Rh or Ir, and none confirms the model's growth from a chloride, or of a silicide or an aluminide.", "Against the tabulated enthalpies of 26 whole reactions of 12 precursors (halides, carbonyls and RuO₄), for each molecule of precursor, the mean absolute error was 1.57 eV (47% of the mean size) in rev-vdW-DF2, 1.59 (47%) in r²SCAN+rVV10, 1.94 (57%) in optB88-vdW and 1.76 (52%) in RPBE. Every one was too far uphill in every method, so the methods' spread doesn't show this error. VASP repeated three of them in all but RPBE, and was a further 0.05 to 0.36 eV uphill (2% to 13% of the error). In rev-vdW-DF2, 93 differences between them of over 0.3 eV (5.1 on average) were 15% off, and 95% had the right sign. So rev-vdW-DF2 missed our pass mark (0.5 eV and 15%). For 3 that burn two precursors' ligands, the mean absolute error was 5.53 eV (8.9% of the mean size) in rev-vdW-DF2, 4.46 (7.1%) in r²SCAN+rVV10, 5.67 (9.1%) in optB88-vdW and 4.88 (7.8%) in RPBE. So rev-vdW-DF2 missed our pass mark (the same).", "Against 15 barriers of small molecules on Ru, Rh, Ir and NiAl, derived from measurements (three are those of functionals that match molecular beams, one of them RPBE), the mean absolute error was 0.41 eV (46% of the mean size) in rev-vdW-DF2, 0.50 (55%) in r²SCAN+rVV10, 0.35 (39%) in optB88-vdW and 0.16 (18%) in RPBE. On average rev-vdW-DF2 put the 7 from the gas 0.56 eV (77%) too low, the 5 splittings on the surface 0.29 eV (31%) too low and the 3 recombinations 0.28 eV (22%) too high. In rev-vdW-DF2, 29 differences between them of over 0.2 eV (0.87 on average) were 58% off, and 86% had the right sign. So rev-vdW-DF2 missed our pass mark (0.2 eV and 25%, with differences under 50% off and 85% right in sign). RPBE met it. Trends between faces are barely tested. No measured case had a halogen, a precursor or a large ligand, or was on Mo or a silicide.", "Against 9 binding energies of H, O and small molecules on Ru, Rh and Ir, derived from measurements, the mean absolute error was 0.33 eV (29% of the mean size) in rev-vdW-DF2, 0.49 (43%) in r²SCAN+rVV10, 0.33 (29%) in optB88-vdW and 0.29 (25%) in RPBE. In rev-vdW-DF2, all of them were too strong. RPBE's error is mostly that of NH₃ and two alkanes, which it binds too weakly or not at all. In rev-vdW-DF2, 7 differences between them of over 0.2 eV (0.61 on average) were 25% off, and 100% had the right sign. So rev-vdW-DF2 missed our pass mark (0.2 eV and 25%, with differences under 50% off and 85% right in sign). Trends between faces are barely tested. No measured case had a halogen, a precursor or a large ligand, or was on Mo or a compound."], "this_network": {"fragments": 49, "steps": {"with a saddle": 88, "with no saddle on their lowest proposed path": 2, "with an estimated top": 3, "dropped, since a fragment of theirs falls apart by itself": 1, "left out for want of a value": 1}, "layers": 10, "left_out": ["CH3CH* + O* → CH3C* + OH*"]}, "how_steps_are_given": "Each functional's list is the reaction energy and the barrier (electronic, in eV), and log10 of the rate constant per second at 200, 300 and 400 °C. All are for the bare face, and count from reactants that lie apart, so crowding changes them. A rate is the constant times each reactant's coverage, and a landing's is for one site at its dose's pressure. The bonds and the prefactor are rev-vdW-DF2's, and the prefactor goes with the electronic barrier at 300 °C. The lists of fastest steps rank only scissions, chosen transfers and desorption, and not additions or most other reverse steps, which may be faster.", "cycle": {"simulation": "rev-vdW-DF2's at 75 °C", "outcome": "self-limited growth", "its last cycle's balance for each Ir atom, to two figures, without traces but with side reactions, which an endless supply of gas can make huge": "IrH(CO)4(g) + 3.4 CH3OH(g) + 3 O2(g) → Ir(s) + 5 CO2(g) + 2.4 CO(g) + 6.4 H2(g) + 0.9 H2O(g)", "route": "One closed route along that cycle's net flows, for one unit of Ir. Others run beside it, so its net reaction needn't be the balance. On balance this route takes up no CH3OH.", "net": {"reaction": "IrH(CO)4(g) + 2 O2(g) → Ir(s) + 4 CO2(g) + 1/2 H2(g)", "electronic energy, and free energy at 200, 300 and 400 °C with each gas at 1 bar, in eV": {"rev-vdW-DF2": [-10.18, -10.6, -10.7, -10.81], "r²SCAN+rVV10": [-10.13, -10.54, -10.65, -10.75], "optB88-vdW": [-10.08, -10.5, -10.6, -10.71], "RPBE": [-9.64, -10.06, -10.16, -10.27]}, "agreement": "The functionals agree on the sign at 300 °C, where they differ by up to 0.54 eV, or 5% of its mean size.", "by_other_methods": {"about": "Enthalpy at 298 K, partly from measurement. The gases and the solid's free atoms are in each method, in Gaussians, with rev-vdW-DF2's vibrations. The atoms condense by their elements' measured enthalpies of sublimation (CRC Handbook, 2000), and a compound forms from its elements in rev-vdW-DF2. It has no spin–orbit coupling, whose lowering of a heavy atom would put deposition further downhill. No rate or simulation uses it. Against the tabulated enthalpies of 12 reductions of gaseous halides and oxides by H₂, the mean absolute error was 0.46 eV (20% of the mean size) in ωB97M-V, 0.55 (23%) in ωB97M(2) and 0.35 (15%) in CCSD(T). So ωB97M-V missed our pass mark (0.5 eV and 15%). On the 26 reactions by which the slabs' methods were checked, the mean absolute error was 0.72 eV (21% of the mean size) in ωB97M-V, 0.85 (25%) in ωB97M(2) and 0.32 (9.4%) in CCSD(T). On the 3 that burn ligands, the mean absolute error was 1.68 eV (2.7% of the mean size) in ωB97M-V, 1.68 (2.7%) in ωB97M(2) and 0.32 (2.1%) in CCSD(T) (on the 1 that gave a value). No scored case had Rh or Ir.", "enthalpy_at_25_°C_eV": {"CCSD(T)": -9.88, "ωB97M-V": -10.04, "ωB97M(2)": -9.33}}}, "doses": [{"dose": "IrH(CO)4", "sum": "IrH(CO)4(g) → Ir(CO)3* + 1/2 H2(g) + CO*", "steps": [{"step": "IrH(CO)4(g) → IrH(CO)2* + 2 CO*", "note": "No minimum was found for IrH(CO)4*, whose pieces stand for it.", "rev-vdW-DF2": [-4.91, 0.0, 3.7, 3.6, 3.6], "r²SCAN+rVV10": [-5.63, 0.0, 3.7, 3.6, 3.6], "optB88-vdW": [-4.89, 0.0, 3.7, 3.6, 3.6], "RPBE": [-3.58, 0.0, 3.7, 3.6, 3.6]}, {"step": "IrH(CO)2* + CO* → IrH(CO)3*", "rev-vdW-DF2": [0.48, 0.5, 7.1, 8.0, 8.7], "r²SCAN+rVV10": [0.54, 0.56, 6.4, 7.5, 8.2], "optB88-vdW": [0.51, 0.51, 7.0, 8.0, 8.6], "RPBE": [0.57, 0.57, 6.4, 7.4, 8.2], "bonds_at_the_saddle": "Ir–C 2.43 Å", "log10_prefactor": 12.4}, {"step": "IrH(CO)3* → Ir(CO)3* + H*", "rev-vdW-DF2": [-0.15, 0.12, 12.3, 12.5, 12.7], "r²SCAN+rVV10": [-0.14, 0.14, 12.1, 12.3, 12.5], "optB88-vdW": [-0.17, 0.12, 12.3, 12.5, 12.6], "RPBE": [-0.15, 0.12, 12.3, 12.5, 12.7], "bonds_at_the_saddle": "Ir–H 2.63 Å", "log10_prefactor": 13.6}, {"step": "2 H* → H2*", "times": "1/2", "rev-vdW-DF2": [0.96, 1.01, 4.0, 6.0, 7.3], "r²SCAN+rVV10": [1.18, 1.19, 2.2, 4.4, 6.0], "optB88-vdW": [0.88, 0.95, 4.7, 6.5, 7.8], "RPBE": [0.77, 0.93, 4.9, 6.7, 7.9], "bonds_at_the_saddle": "H–H 0.76 Å", "log10_prefactor": 14.9}, {"step": "H2* → H2(g)", "times": "1/2", "rev-vdW-DF2": [0.05, 0.05, 11.1, 11.0, 11.0], "r²SCAN+rVV10": [0.06, 0.06, 11.0, 10.9, 10.9], "optB88-vdW": [0.06, 0.06, 11.0, 10.9, 10.9], "RPBE": [-0.02, 0.0, 11.8, 11.6, 11.5], "log10_prefactor": 11.4}]}, {"dose": "O2", "sum": "Ir(CO)3* + 2 O2(g) + CO* → Ir(s) + 4 CO2(g)", "steps": [{"step": "Ir(CO)3* → Ir(CO)2* + CO*", "rev-vdW-DF2": [-0.28, 0.08, 12.1, 12.2, 12.3], "r²SCAN+rVV10": [-0.33, 0.08, 12.0, 12.2, 12.3], "optB88-vdW": [-0.31, 0.05, 12.4, 12.5, 12.6], "RPBE": [-0.39, 0.05, 12.4, 12.5, 12.6], "bonds_at_the_saddle": "Ir–C 2.45 Å", "log10_prefactor": 12.9}, {"step": "Ir(CO)2* → Ir(CO)* + CO*", "rev-vdW-DF2": [-0.04, 0.29, 9.3, 9.8, 10.2], "r²SCAN+rVV10": [-0.11, 0.22, 10.0, 10.4, 10.7], "optB88-vdW": [-0.03, 0.3, 9.2, 9.7, 10.1], "RPBE": [0.04, 0.43, 7.8, 8.6, 9.2], "bonds_at_the_saddle": "Ir–C 2.98 Å", "log10_prefactor": 12.4}, {"step": "Ir(CO)* → Ir* + CO*", "rev-vdW-DF2": [0.11, 0.48, 7.4, 8.2, 8.8], "r²SCAN+rVV10": [0.08, 0.45, 7.6, 8.4, 9.0], "optB88-vdW": [0.12, 0.52, 6.9, 7.9, 8.5], "RPBE": [0.26, 0.73, 4.7, 6.0, 7.0], "bonds_at_the_saddle": "Ir–C 2.27 Å", "log10_prefactor": 12.4}, {"step": "O2(g) → O2*", "times": "2", "rev-vdW-DF2": [-1.59, 0.0, 5.2, 5.1, 5.1], "r²SCAN+rVV10": [-1.55, 0.0, 5.2, 5.1, 5.1], "optB88-vdW": [-1.61, 0.0, 5.2, 5.1, 5.1], "RPBE": [-0.87, 0.0, 5.2, 5.1, 5.1]}, {"step": "O2* → 2 O*", "times": "2", "rev-vdW-DF2": [-2.37, 0.13, 11.9, 12.1, 12.3], "r²SCAN+rVV10": [-2.57, 0.22, 10.9, 11.3, 11.6], "optB88-vdW": [-2.37, 0.1, 12.2, 12.4, 12.5], "RPBE": [-2.16, 0.13, 11.8, 12.1, 12.2], "bonds_at_the_saddle": "O–O 1.68 Å", "log10_prefactor": 13.2}, {"step": "CO* + O* → CO2*", "times": "4", "rev-vdW-DF2": [0.8, 1.28, -0.9, 1.5, 3.2], "r²SCAN+rVV10": [0.99, 1.42, -2.3, 0.4, 2.2], "optB88-vdW": [0.75, 1.3, -1.0, 1.4, 3.0], "RPBE": [0.36, 1.35, -1.5, 1.0, 2.7], "bonds_at_the_saddle": "O–C 1.76 Å", "log10_prefactor": 12.8}, {"step": "CO2* → CO2(g)", "times": "4", "rev-vdW-DF2": [0.17, 0.17, 12.3, 12.5, 12.6], "r²SCAN+rVV10": [0.26, 0.26, 11.4, 11.7, 11.9], "optB88-vdW": [0.22, 0.22, 11.8, 12.0, 12.2], "RPBE": [-0.1, 0.0, 13.0, 13.1, 13.1], "log10_prefactor": 14.0}, {"step": "Ir* → Ir(s)", "reaction_energy_eV": {"rev-vdW-DF2": -1.83, "r²SCAN+rVV10": -1.93, "optB88-vdW": -1.73, "RPBE": -1.72}}]}]}, "competing_reactions": {"fastest_steps_of_each_reactant_and_ligand": {"O2*": [{"step": "O2* → 2 O*", "values": "as above"}, {"step": "O2* → O2(g)", "rev-vdW-DF2": [1.59, 1.59, 0.3, 3.2, 5.1], "r²SCAN+rVV10": [1.55, 1.55, 0.8, 3.6, 5.5], "optB88-vdW": [1.61, 1.61, 0.2, 3.0, 5.0], "RPBE": [0.87, 0.87, 8.0, 9.5, 10.5], "log10_prefactor": 17.2}], "CH3OH*": [{"step": "CH3OH* → CH3OH(g)", "rev-vdW-DF2": [0.71, 0.71, 9.6, 10.7, 11.4], "r²SCAN+rVV10": [0.9, 0.9, 7.5, 9.0, 10.0], "optB88-vdW": [0.73, 0.73, 9.4, 10.5, 11.3], "RPBE": [0.04, 0.04, 13.0, 13.1, 13.1], "log10_prefactor": 16.9}, {"step": "CH3OH* → CH2OH* + H*", "rev-vdW-DF2": [-0.22, 0.72, 6.8, 7.9, 8.7], "r²SCAN+rVV10": [-0.32, 0.75, 6.5, 7.7, 8.5], "optB88-vdW": [-0.16, 0.81, 5.9, 7.1, 8.1], "RPBE": [-0.01, 0.75, 6.5, 7.7, 8.5], "bonds_at_the_saddle": "C–H 1.53 Å", "log10_prefactor": 14.3}, {"step": "CH3OH* → CH3O* + H*", "rev-vdW-DF2": [0.16, 0.7, 6.9, 7.8, 8.5], "r²SCAN+rVV10": [0.09, 0.77, 6.2, 7.2, 8.0], "optB88-vdW": [0.17, 0.73, 6.6, 7.6, 8.3], "RPBE": [0.36, 0.81, 5.7, 6.9, 7.7], "bonds_at_the_saddle": "O–H 1.46 Å", "log10_prefactor": 14.0}], "CO*": [{"step": "CO* → CO(g)", "rev-vdW-DF2": [2.18, 2.18, -6.5, -2.7, 0.0], "r²SCAN+rVV10": [2.43, 2.43, -9.2, -4.8, -1.8], "optB88-vdW": [2.13, 2.13, -6.0, -2.3, 0.4], "RPBE": [1.8, 1.8, -2.5, 0.7, 2.9], "log10_prefactor": 16.5}, {"step": "CO* → C* + O*", "rev-vdW-DF2": [1.25, 3.12, -20.5, -14.8, -10.8], "r²SCAN+rVV10": [1.18, 3.24, -21.8, -15.9, -11.8], "optB88-vdW": [1.36, 3.23, -21.7, -15.8, -11.7], "RPBE": [1.66, 3.49, -24.5, -18.1, -13.6], "bonds_at_the_saddle": "C–O 1.82 Å", "log10_prefactor": 12.6}]}, "the_precursor_alone": {"about": "One dose and purge of the precursor on the clean face at 400 °C, in rev-vdW-DF2's simulation.", "gases_given_off_less_taken_up_per_nm2": {"CO(g)": 460000, "IrH(CO)4(g)": -120000, "H2(g)": 58000}, "left_on_each_nm2": {}, "one_of_its_routes": "IrH(CO)4(g) → Ir(s) + 4 CO(g) + 1/2 H2(g)", "steps": [{"step": "IrH(CO)4(g) → IrH(CO)2* + 2 CO*", "values": "as above"}, {"step": "IrH(CO)2* → Ir(CO)2* + H*", "rev-vdW-DF2": [0.05, 0.18, 10.9, 11.2, 11.4], "r²SCAN+rVV10": [0.06, 0.18, 10.9, 11.1, 11.4], "optB88-vdW": [0.02, 0.2, 10.7, 11.0, 11.2], "RPBE": [0.03, 0.31, 9.5, 10.0, 10.4], "bonds_at_the_saddle": "Ir–H 2.36 Å", "log10_prefactor": 12.8}, {"step": "Ir(CO)2* → Ir(CO)* + CO*", "values": "as above"}, {"step": "Ir(CO)* → Ir* + CO*", "values": "as above"}, {"step": "CO* → CO(g)", "times": "4", "values": "as above"}, {"step": "2 H* → H2*", "times": "1/2", "values": "as above"}, {"step": "H2* → H2(g)", "times": "1/2", "values": "as above"}, {"step": "Ir* → Ir(s)", "values": "as above"}]}, "by_thermodynamics": {"about": "Each reactant's most favourable overall reaction by itself or with the film, whatever its rate, among the calculated solids and this network's gases, by rev-vdW-DF2's free energy at 300 °C.", "IrH(CO)4": {"reaction": "IrH(CO)4(g) → Ir(s) + 7/4 C(s) + 2 CO2(g) + 1/4 CH4(g)", "electronic energy, and free energy at 200, 300 and 400 °C with each gas at 1 bar, in eV": {"rev-vdW-DF2": [-2.73, -2.99, -3.06, -3.13], "r²SCAN+rVV10": [-2.81, -3.07, -3.14, -3.21], "optB88-vdW": [-2.6, -2.86, -2.94, -3.01], "RPBE": [-2.0, -2.26, -2.33, -2.4]}, "agreement": "The functionals agree on the sign at 300 °C, where they differ by up to 0.81 eV, or 28% of its mean size."}, "O2": {"reaction": "Ir(s) + O2(g) → IrO2(s)", "electronic energy, and free energy at 200, 300 and 400 °C with each gas at 1 bar, in eV": {"rev-vdW-DF2": [-2.81, -1.81, -1.61, -1.41], "r²SCAN+rVV10": [-2.98, -1.98, -1.78, -1.58], "optB88-vdW": [-3.06, -2.06, -1.87, -1.67], "RPBE": [-1.8, -0.8, -0.61, -0.41]}, "agreement": "The functionals agree on the sign at 300 °C, where they differ by up to 1.26 eV, or 86% of its mean size."}, "CH3OH": {"reaction": "CH3OH(g) → 1/4 CO2(g) + 3/4 CH4(g) + 1/2 H2O(g)", "electronic energy, and free energy at 200, 300 and 400 °C with each gas at 1 bar, in eV": {"rev-vdW-DF2": [-0.68, -0.99, -1.04, -1.09], "r²SCAN+rVV10": [-0.7, -1.01, -1.06, -1.11], "optB88-vdW": [-0.68, -0.99, -1.04, -1.1], "RPBE": [-0.78, -1.09, -1.15, -1.2]}, "agreement": "The functionals agree on the sign at 300 °C, where they differ by up to 0.11 eV, or 10% of its mean size."}}, "decomposition_in_the_gas": {"method": "Single points in Gaussian bases in our DFT code, on PBE0-D3(BJ) structures, for the single steps that a search with the learned potential OrbMol-v2 found likeliest. Saddles have transition-state theory's rates, and bonds that break without one a ceiling, from rejoining at every collision. The rates are for 10 Pa of the vapour in 100 Pa of N2, and are forward ones alone, so less is lost where the products rejoin. Surfaces, chains and routes of several steps aren't counted, and can be far faster. Against 5 measured rates of silanes' and aluminium alkyls' eliminations at high pressure, the rates were off by a mean factor of 18.1 in ωB97M-V, 19.8 in PBE0-D3(BJ) and 86.0 in r²SCAN-D4. As free-energy barriers, in ωB97M-V, 8 differences between them of over 0.2 eV (0.68 on average) were 29% off, and 100% had the right sign. So ωB97M-V missed our pass mark (tenfold, with differences under 50% off and 85% right in sign). No transition metal's rate was checked, nor the slowing at low pressure. These rates aren't in the simulation.", "IrH(CO)4": {"fastest_at_400_°C": "IrH(CO)4 → IrH(CO)3 + CO", "log10 of a ceiling on the calculated channels' forward rate per second at 200, 300 and 400 °C": {"ωB97M-V": [4.3, 5.4, 6.0], "PBE0-D3(BJ)": [3.1, 4.5, 5.4], "r²SCAN-D4": [2.6, 4.2, 5.2], "ωB97M(2)": [3.8, 5.0, 5.8], "CCSD(T)": [4.7, 5.6, 6.1]}}, "O2": {"fastest_at_400_°C": "O2 → 2 O", "log10 of a ceiling on the calculated channels' forward rate per second at 200, 300 and 400 °C": {"ωB97M-V": [-48.3, -38.7, -32.0], "PBE0-D3(BJ)": [-49.1, -39.4, -32.5], "r²SCAN-D4": [-51.4, -41.2, -34.1], "ωB97M(2)": [-47.9, -38.4, -31.7], "CCSD(T)": [-45.8, -36.6, -30.2]}}, "CH3OH": {"fastest_at_400_°C": "CH3OH → CH3 + OH", "log10 of a ceiling on the calculated channels' forward rate per second at 200, 300 and 400 °C": {"ωB97M-V": [-27.2, -20.1, -15.0], "PBE0-D3(BJ)": [-26.3, -19.3, -14.4], "r²SCAN-D4": [-24.5, -17.9, -13.2], "ωB97M(2)": [-27.5, -20.3, -15.2], "CCSD(T)": [-26.8, -19.7, -14.8]}}}}, "simulated_growth": {"about": "Simulated every 25 °C. Growth is the metal's atoms a nm² in the last cycle, and counts from 0.15. It's unlimited, as in chemical vapour deposition, if it's over 30 or if a dose of the precursor by itself still deposits over a quarter as much after 200 to 1,900 s of it, on the shared steps, which lack any traps or routes that this cycle's add. That deposit may then still be changing, by tenfold or more. What one reactant deposits otherwise is named at about that share, and etching is a net loss of the metal. Such rates assume an endless supply of gas. Self-limited growth needn't be saturated, since the cycle may clear the residues that stop a reactant by itself. A window is where growth is self-limited, the metal's share of the deposit is within 9 at.% of the film's, the precursor doesn't go on depositing with its residues, and no foreign solid is named. One is named only if it's favoured at the end of every dose (in unlimited growth, of the precursor's), among the elements and the incomplete set of compounds, nearly all binary, that were calculated. The face also has to hold over one atom a nm² of each of its foreign elements, even if only in whole ligands, so a solid may be favoured within a window too. Of several, the one that gains most for each of its atoms is named, though another may be more stable. All four functionals put every checked deposition from a halide, a carbonyl or RuO4 too far uphill, by about half of its enthalpy's mean size, so a lack of growth, or etching, may be false even where they agree.", "doubt": "The precursor's carbon has no sink in the model's main runs, so any that stays shuts the face, and limits the growth by assumption. A lack of deposition by the precursor alone, or a window's upper end, is therefore no sign that it's stable. In the other limit, if its carbon can also become graphite with no barrier, which may be too easy, the precursor alone first goes on depositing at 75 °C in rev-vdW-DF2. Only bare C atoms and chains become graphite, so any other fragments can jam the face, and delay that by over 100 K. IrO2 or IrO3 leaves as fast as its vapour pressure in the model allows at 325 to 650 °C in rev-vdW-DF2; 500 to 650 °C in r²SCAN+rVV10; 325 to 650 °C in optB88-vdW. That rate is an upper bound, and the pressure can be several powers of ten off, so any etching, onset or end of growth there is unsure. Up to 400 °C the film is etched as IrO3 in only some functionals (50 to 175 °C in RPBE), so that may be their error. At 50 °C that gas's vapour pressure is about 1e-21 Pa in rev-vdW-DF2, 1e-30 Pa in r²SCAN+rVV10, 1e-22 Pa in optB88-vdW and 1e2 Pa in RPBE.", "rev-vdW-DF2": {"outcomes": {"50 to 75 °C": "self-limited growth", "100 to 650 °C": "unlimited growth, with solid C favoured"}, "°C": [100, 150, 200, 250, 300, 350, 400], "Ir in a cycle": [4.8, 88, 1800, 20000, 110000, 120000, 120000], "Ir from the precursor alone, with no sink for its carbon": [3.6, 88, 1800, 20000, 120000, 120000, 120000], "Ir from the precursor alone, if its residues can form solids, and its carbon graphite, with no barrier": [3.6, 88, 1800, 20000, 120000, 120000, 120000], "C left in broken ligands by its first dose": [0, 0, 0, 0, 0, 0, 0]}, "r²SCAN+rVV10": {"outcomes": {"50 to 75 °C": "self-limited growth", "100 to 650 °C": "unlimited growth, with solid C favoured"}, "°C": [100, 150, 200, 250, 300, 350, 400], "Ir in a cycle": [2.9, 15, 310, 4200, 34000, 120000, 120000], "Ir from the precursor alone, with no sink for its carbon": [1.9, 15, 310, 4200, 34000, 120000, 120000], "Ir from the precursor alone, if its residues can form solids, and its carbon graphite, with no barrier": [1.9, 15, 310, 4200, 34000, 120000, 120000], "C left in broken ligands by its first dose": [0, 0, 0, 0, 0, 0, 0]}, "optB88-vdW": {"outcomes": {"50 °C": "self-limited growth", "75 to 650 °C": "unlimited growth, with solid C favoured"}, "°C": [100, 150, 200, 250, 300, 350, 400], "Ir in a cycle": [6.9, 160, 3100, 32000, 130000, 120000, 120000], "Ir from the precursor alone, with no sink for its carbon": [6.0, 160, 3100, 32000, 130000, 120000, 120000], "Ir from the precursor alone, if its residues can form solids, and its carbon graphite, with no barrier": [6.0, 160, 3100, 32000, 130000, 120000, 120000], "C left in broken ligands by its first dose": [0, 0, 0, 0, 0, 0, 0]}, "RPBE": {"outcomes": {"50 to 175 °C": "etching", "200 to 400 °C": "unlimited growth, with solid C favoured", "425 to 475 °C": "unlimited growth", "500 to 650 °C": "etching"}, "°C": [100, 150, 200, 250, 300, 350, 400], "Ir in a cycle": [-33, -160, 760, 18000, 110000, 95000, 67000], "Ir from the precursor alone, with no sink for its carbon": [3.5, 110, 2100, 23000, 120000, 120000, 120000], "Ir from the precursor alone, if its residues can form solids, and its carbon graphite, with no barrier": [3.5, 110, 2100, 23000, 120000, 120000, 120000], "C left in broken ligands by its first dose": [0, 0, 0, 0, 0, 0, 0]}, "rev-vdW-DF2, if every adsorbate crowds every other": {"50 to 75 °C": "self-limited growth", "100 to 150 °C": "unlimited growth", "175 to 200 °C": "no growth of Ir, with solid IrO2 favoured", "225 to 350 °C": "unlimited growth", "375 to 650 °C": "unlimited growth, with solid C favoured"}}, "one_simulated_cycle": {"about": "Cycle 100 of rev-vdW-DF2's simulation at 75 °C, on each nm². Only the largest amounts are given.", "doses": [{"dose": "IrH(CO)4", "gases_given_off_less_taken_up": {"CO(g)": 7.7, "CO2(g)": 3.4, "IrH(CO)4(g)": -3.2, "H2(g)": 1.6}, "left_after_its_purge": {"Ir(CO)3*": 2.3, "CO*": 2.2, "O*": 1.1, "H*": 0.69, "Ir(CO)2*": 0.06}}, {"dose": "O2", "gases_given_off_less_taken_up": {"O2(g)": -9.6, "CO2(g)": 9.4, "H2O(g)": 0.35}, "left_after_its_purge": {"O*": 11}}, {"dose": "CH3OH", "gases_given_off_less_taken_up": {"H2(g)": 19, "CH3OH(g)": -11, "CO2(g)": 3.5, "H2O(g)": 2.6}, "left_after_its_purge": {"CO*": 7.5, "O*": 4.5, "H*": 0.68}}]}, "simulated_window_up_to_400_°C": {"rev-vdW-DF2": "50 to 75 °C", "r²SCAN+rVV10": "50 to 75 °C", "optB88-vdW": "50 °C", "RPBE": "none", "agreement": "The functionals disagree on whether there is one.", "rev-vdW-DF2, if every adsorbate crowds every other": "50 to 75 °C", "rev-vdW-DF2, if the steps whose tops weren't found have no barrier": "50 to 75 °C", "what the precursor's own deposition leaves of each window if its carbon can also become graphite with no barrier": {"rev-vdW-DF2": "50 to 75 °C", "r²SCAN+rVV10": "50 to 75 °C", "optB88-vdW": "50 °C"}, "solids_within_a_cycle": "At 75 °C rev-vdW-DF2 favours solid C after IrH(CO)4, by 0.97 eV an atom; and IrO2 after O2, by 0.43 eV an atom; and C after CH3OH, by 0.35 eV an atom. The model keeps such atoms on top, for another dose to remove, so a real film may be less pure, or that solid."}}